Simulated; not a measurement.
{"formula": "Os2Si3", "space_group": "Pbcn", "property": "point defect", "of": {"defect": "Os vacancy", "site": ["Os", "4c", 0, 0.0374, 0.25]}, "method": {"name": "HSE06 supercell at one k-point, with the atoms held where r²SCAN left them after a search in PBEsol, and corrected for its size", "program": "VASP 6.6.1, with our DFT code for the band gap and the permittivities, our DFT code for the step to the valence-band top, and pydefect 0.10.1 for the correction", "known_error": "This sort of defect wasn't checked systematically, but donors' levels deeper than 0.1 eV were 0.3 eV from measured ones on average, and anion vacancies' 0.5 eV. Any check of this hybrid's levels against measurement, here or in the notes, used r²SCAN's step from the supercell's highest filled level to the valence-band top. None was repeated with the hybrid's own step, which is used here. That step is calculated in our DFT code, and is taken to be the same in VASP."}, "notes": ["The remaining notes are on the crystal's structure and ground state.", "In an intermetallic compound, boride, carbide or silicide of a transition metal, the gap in r²SCAN can be too wide as well as too narrow."], "caution": "The crystal's structure or ground state is in some doubt; see the notes after the results.", "values": {"host_band_gap_eV": 1.42, "stable_charges": [2, 0, -2], "transition_levels": [{"charges": "+2/0", "above_valence_band_eV": 0.89, "below_conduction_band_eV": 0.54}, {"charges": "0/-2", "above_valence_band_eV": 0.98, "below_conduction_band_eV": 0.44}]}, "structure": {"cell": {"a": 11.188, "b": 8.963, "c": 5.591}, "sites": [["Os", "4c", 0, 0.0374, 0.25], ["Os", "4c", 0, 0.577, 0.25], ["Os", "8d", 0.2449, 0.1871, 0.2377], ["Si", "8d", 0.0742, 0.2048, 0.9427], ["Si", "8d", 0.1324, 0.3965, 0.397], ["Si", "8d", 0.1804, 0.0636, 0.5895]], "relaxed_in": "r²SCAN", "starting_structure": "a calculated one from the Materials Project"}, "ground_state": {"method": "r²SCAN", "program": "our DFT code", "energy_above_hull_meV_per_atom": 0, "magnetic_order": "none"}, "notes_on_the_results": {"notes": ["Charges from +2 to −2 were calculated, in a supercell of 80 atoms whose images lie 10.6 Å apart. There, at one mean-value k-point, away from Γ, VASP relaxed 15 defect structures with PBEsol, and then, with r²SCAN, the best at each charge that the defect held. A relaxation stops, often at its first step in the second functional, once it is predicted to gain under 4 meV more in the first or 8 meV in the second, and that gain is counted. One that runs out of steps may have up to 50 meV left. The size correction (after Kumagai and Oba) uses a static permittivity of 43 to 65 by axis. Of three sites it is on the one that is lowest at a charge of 0, by 0.45 and 0.75 eV in PBEsol. Its other charges were started only there, and on another site its levels may differ.", "VASP then ran HSE06 on five of the defect's structures and on the perfect cell, with the atoms held. Those are the states that were stable in r²SCAN or might become so, and the hybrid hasn't tested any other charge. The valence-band top is the perfect cell's highest level, moved by HSE06's own step from its k-point to the true top, and the gap of 1.4 eV is HSE06's by our DFT code. These values leave out spin–orbit coupling, which narrows the ground state's gap by 0.09 eV. The step from the perfect cell's highest filled level to the valence-band top is 0.30 eV, by two HSE06 runs in our DFT code on r²SCAN's structures: the perfect supercell at its one k-point, and the crystal's own cell on a k-mesh. Having only one k-point shifts that level, usually downwards through the exact exchange, and counting the step from it cancels that error.", "As the Fermi level rises through the gap, the defect's charge goes from +2 to 0, then −2. (+2/0) lies 0.89 eV above the valence-band top and 0.54 eV below the conduction-band bottom. It takes more than one electron at once (negative U), and there the charge +1 lies 0.13 eV higher. (0/−2) lies 0.98 eV above the valence-band top and 0.44 eV below the conduction-band bottom. It takes more than one electron at once (negative U), and there the charge −1 lies 0.13 eV higher.", "Counting from the valence-band top, the study from r²SCAN's energies, in the same gap, has (+2/0) at 0.94 eV; (0/−2) at 1.03 eV.", "At a charge of 0, its 8 nearest Si (at first 2.39 to 2.78 Å away) move by up to 0.3 Å outwards and 0.3 Å inwards, and its 2 nearest Os (at first 2.87 Å away) move about 0.1 Å inwards. At a charge of −2, its 8 nearest Si (at first 2.39 to 2.78 Å away) move by up to 0.3 Å inwards, and its 2 nearest Os (at first 2.87 Å away) move about 0.05 Å inwards. At a charge of +2, its 8 nearest Si (at first 2.39 to 2.78 Å away) move by up to 0.3 Å outwards and 0.1 Å inwards, and its 2 nearest Os (at first 2.87 Å away) move about 0.15 Å inwards.", "The remaining notes are on the crystal's structure and ground state.", "Learned potentials relaxed some other structures of this formula and put them higher, and DFT didn't calculate them, so one may still be lower."]}, "run_times": {"this_property": ["Our DFT code, r²SCAN single point (40 atoms, 16 k-points): 29 s on 4 vCPUs (Intel Xeon).", "Our DFT code, HSE06 single point with band energies (40 atoms, 45 k-points, bands at 2 k-points): 3.7 min on 32 vCPUs (AMD EPYC).", "Our DFT code, r²SCAN single point with band energies (40 atoms, 32 k-points, bands at 4 k-points): 13 s on 16 vCPUs (Intel Xeon).", "Our DFT code, r²SCAN DFPT Γ-point phonons, permittivity and Born charges with their ground state (40 atoms, 54 k-points, 200-point k-mesh for the density and further k-points of its own for the field's response): 5.1 min on 16 vCPUs (AMD EPYC).", "pydefect, finite-size charge corrections, 18 runs: 2 to 3 s each on 4 vCPUs, summing to 42 s.", "Our DFT code, HSE06 single point of the perfect supercell for the step to the valence-band top (80 atoms, 1 k-point): 40 s on 16 vCPUs (Intel Xeon).", "Our DFT code, HSE06 single point with band edges for the step to the valence-band top (40 atoms, 45 k-points): 67 s on 16 vCPUs (Intel Xeon).", "Its runs, timed or not, include those on the perfect crystal, and the semilocal search for the defect's structures."]}}